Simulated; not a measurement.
{"formula": "LaYCu2Si2", "space_group": "P-3m1", "property": "band gap", "method": {"name": "HSE06, without phonons or spin–orbit coupling", "program": "dft", "known_error": "In our tests HSE06 closed several narrow gaps, of up to 0.3 eV, and an optical one of 0.75 eV. A zero can also be false where the real crystal has a lower symmetry."}, "values": {"band_gap_eV": 0.0}, "structure": {"cell": {"a": 4.162, "c": 7.991}, "sites": [["La", "1a", 0, 0, 0], ["Y", "1b", 0, 0, 0.5], ["Cu", "2d", "1/3", "2/3", 0.2705], ["Si", "2d", "1/3", "2/3", 0.7354]], "relaxed_in": "r²SCAN", "starting_structure": "a calculated one from the Open Quantum Materials Database"}, "ground_state": {"method": "r²SCAN", "program": "dft", "energy_above_hull_meV_per_atom": 0, "band_gap_eV": 0.0, "magnetic_order": "none"}, "run_times": {"this_property": ["HSE06 single point with band energies (6 atoms, 196 k-points, bands at 4 k-points): 28 s on 16 vCPUs (AMD EPYC)."]}}